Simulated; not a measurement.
{"what": "Modifying a surface, as before an etch: added Cl, on bare Rh(111)", "coverage": "3 Cl atoms in the cell, which is 4.0 per nm², or 1/4 for each (1×1) cell of the unreconstructed face", "series": "The coverage changes, through 1, 3, 4, 6, 9 and 12 in the cell.", "method": "Plane-wave PAW DFT in our DFT code, with a smooth cutoff centred on 570 eV, a shifted 4×4 mesh, a dipole correction, and Gaussian smearing of 0.2 eV, extrapolated to zero. Slabs and gases were relaxed in r²SCAN+rVV10. RPBE and rev-vdW-DF2 are single points on the r²SCAN+rVV10 structures and lattice, and of those only rev-vdW-DF2 has dispersion. The cell keeps the untreated lattice, so a modified layer can be strained. Energies have no zero-point, thermal or spin–orbit terms, and none is a barrier. Each slab's energy had a search for lower electronic states, spin-polarised ones included. Each gas is the lowest of a few shapes, in each functional's own lowest spin, which needn't be the measured ground state.", "starting_surface": "Rh₆₀, over 74.6 Å². The slab was cut from the bulk crystal, with 5 atomic layers. The lowest 2 are held at the bulk's places.", "search": "Basin hopping with short anneals, on the learned potentials PET-MAD-XS and PET-MAD-S (1.6), which have no spin, tried 8,713 structures, with the added atoms on the surface, in its bonds and beneath it. The lowest structures with other added elements were also tried here, first on a learned potential. The surface's own atoms could move, but none was added or lost. A structure didn't count if a molecule had come off, if two like added atoms had bonded, if one lay among the held atoms, or if it stood over 6 Å above the starting top. DFT calculated 9 of them and relaxed 4, with PET-MAD-S choosing the optimiser's steps. 5 others went uncalculated, for want of time. The lowest in this cell needn't be the real surface's form, nor one that it can reach.", "known_errors": "This kind's check against measurements passed for structures, and missed for energies and levels. In r²SCAN+rVV10, 25 bond lengths of adatoms on metals, Si and Ge were off by a mean 1.3% (0.03 Å), and the commonest site was right in all 30 layers, though for I on Ni(100) the lowest structure was a rebuilt one, and not the measured overlayer. It overbound H, O, Cl and I on metals by a mean 12% of the bond to the free atom (0.41 eV in 14 cases, against a mark of 8%), and by 28% in the four with a halogen. On those 14, rev-vdW-DF2 erred by 12% and RPBE by 5%. They take the lowest calculated coverage, which can be below the measured one. In r²SCAN+rVV10, eight changes of a work function, ionisation energy or electron affinity were off by a mean 38% (0.51 eV, against a mark of 25%), and 11 of 12 measured signs were right. The largest error was 87% (2.6 eV), for O on diamond, where the search found a rebuilt layer that the real surface needn't have. Against nine measured enthalpies of reactions among main-group gases, the bare electronic energies were off by a mean 2% (0.16 eV) in r²SCAN+rVV10, 8% in RPBE, 5% in rev-vdW-DF2 and 2% in HSE06. Against four of tungsten's fluorides, which also lack spin–orbit coupling, r²SCAN+rVV10 overbound by a mean 7% (0.9 eV). Removal energies haven't been checked against measurements, and aren't etch rates. They can jump by several eV between coverages, with how well the hole heals. Of about 1,600 whose remaining atoms another calculation also reached, a fifth were over 10% lower with the rest in its lowest known form. RPBE's removal energies can be far below the others'. In one test each on Si, TiN and HfO₂, relaxing the slabs in RPBE at its own volume raised them by 1, 5 and 19% (up to 0.65 eV), which closed under a fifth of that difference. A second search, twice as hard and from another seed, ended over 0.05 eV a cell above or below the first in 3 of 78 plain overlayers, and in 33 of 76 rebuilt layers. Those 33 differed by a median 3% of the mean reaction energy (0.04 eV), and four by over 10%. On the same structures and one k-point, VASP differed from our DFT code by a mean 0.7% in both 173 reaction energies (0.01 eV) and 100 removal energies (0.03 eV).", "doubts": ["Some of these results are doubtful; see the notes after them."], "lowest_structure_in_r²SCAN+rVV10": "The added atoms lie on the surface, and break none of its back bonds.", "reaction_energies_eV (negative is downhill)": [{"reaction": "1/2 Cl₂(g) → Cl(surface)", "mean_from_the_starting_surface": {"r²SCAN+rVV10": -2.44, "RPBE": -1.62, "rev-vdW-DF2": -2.14}, "methods_on_its_sign": "they agree", "mean_from_1_to_3_in_the_cell": {"r²SCAN+rVV10": -2.44, "RPBE": -1.6, "rev-vdW-DF2": -2.13}}, {"reaction": "Cl(g) → Cl(surface)", "mean_from_the_starting_surface": {"r²SCAN+rVV10": -3.75, "RPBE": -2.91, "rev-vdW-DF2": -3.56}, "methods_on_its_sign": "they agree"}, {"reaction": "HCl(g) → Cl(surface) + 1/2 H₂(g)", "mean_from_the_starting_surface": {"r²SCAN+rVV10": -1.48, "RPBE": -0.71, "rev-vdW-DF2": -1.28}, "methods_on_its_sign": "they agree"}], "taking_off_an_atom": {"about": "The energy to take one atom of the surface into the gas, alone or with ligands from within 5 Å. PET-MAD-S ranked up to 12 unlike atoms that have enough within that reach, mostly with only their own and the nearest others, and DFT relaxed what the easiest of those left behind. That had no further search, so each value is an upper bound on its reaction's energy in this cell. A lone atom was taken from a modified site. Bonds and moves are net changes, since a like atom can drop into the hole. Only these products were tried.", "from_this_surface": [{"leaves_as": "Rh(g)", "its_unpaired_electrons_in_r²SCAN+rVV10": 3, "energy_eV": {"r²SCAN+rVV10": 6.96, "RPBE": 5.75, "rev-vdW-DF2": 7.15}, "methods_on_the_sign": "they agree", "bonds_cut": {"Rh–Rh": 9, "Rh–Cl": 1}, "atoms_tried": 1, "largest_move_of_the_rest_Å": 0.1, "doubts": ["Some of these results are doubtful; see the notes after them."], "notes_on_the_results": {"doubts": ["It's magnetic in r²SCAN+rVV10 (6.4 μB over all atoms) but hardly or not at all in RPBE, so that may be r²SCAN's known excess of magnetism."]}}, {"leaves_as": "RhCl₃(g)", "its_unpaired_electrons_in_r²SCAN+rVV10": 2, "energy_eV": {"r²SCAN+rVV10": 8.44, "RPBE": 5.49, "rev-vdW-DF2": 7.81}, "methods_on_the_sign": "they agree", "bonds_cut": {"Rh–Rh": 9, "Rh–Cl": 8}, "its_ligands": "It had 1 of its 3 ligands, and took 2 from other atoms.", "atoms_tried": 2, "largest_move_of_the_rest_Å": 0.09, "doubts": ["Some of these results are doubtful; see the notes after them."], "notes_on_the_results": {"doubts": ["It's magnetic in r²SCAN+rVV10 (10.7 μB over all atoms) but hardly or not at all in RPBE, so that may be r²SCAN's known excess of magnetism.", "In r²SCAN+rVV10 the program warned of: unconfirmed state.", "In RPBE the program warned of: unconfirmed state.", "In rev-vdW-DF2 the program warned of: unconfirmed state."]}}], "from_the_starting_surface": [{"leaves_as": "Rh(g)", "its_unpaired_electrons_in_r²SCAN+rVV10": 3, "energy_eV": {"r²SCAN+rVV10": 7.18, "RPBE": 6.11, "rev-vdW-DF2": 7.41}, "methods_on_the_sign": "they agree", "bonds_cut": {"Rh–Rh": 9}, "atoms_tried": 1, "largest_move_of_the_rest_Å": 0.04, "doubts": ["Some of these results are doubtful; see the notes after them."], "notes_on_the_results": {"doubts": ["It's magnetic in r²SCAN+rVV10 (10.7 μB over all atoms) but hardly or not at all in RPBE, so that may be r²SCAN's known excess of magnetism.", "In r²SCAN+rVV10 the program warned of: unconfirmed state.", "In RPBE the program warned of: unconfirmed state.", "In rev-vdW-DF2 the program warned of: unconfirmed state."]}}]}, "the_modified_layer": {"about": "All in r²SCAN+rVV10, as means over each group. For the surface's own atoms, two numbers are the values before and after the modification. Bonds are judged by distance. A back bond joins two of the starting surface's atoms, other than H and terminal groups, and counts as broken once it's 25% longer or another atom has gone into it. ICOHP (more negative for a stronger covalent bond, and not a bond energy) and the bond order ICOBI come from our DFT code's own, still provisional projection, and compare only between bonds of the same elements. Bader's charges are left out where their basins are in doubt. Löwdin's depend on the projection, and show only trends.", "added_atoms": [{"atoms": "3 Cl, bonded to 3 Rh, in an fcc hollow", "height_over_those_Å": 1.86, "Bader_charge_e": -0.41, "Löwdin_charge_e": -0.22, "Cl–Rh": {"length_Å": 2.433, "ICOHP_eV": -1.82, "ICOBI": 0.26}}], "lowest_and_highest_added_atom_over_the_starting_top_Å": [1.89, 1.89], "mean_distance_to_the_nearest_like_added_atom_Å": {"Cl": 5.35}, "the_surface's_atoms": [{"atoms": "9 Rh, bonded to 1 Cl of the added atoms", "rise_Å": 0.03, "Bader_charge_e": [-0.05, 0.09], "change_of_Löwdin_charge_e": 0.1, "size_of_the_Hirshfeld_moment_μB": [0.26, 0.02], "back_bonds_an_atom": {"before": 9.0, "kept": 9.0}, "kept_back_bonds": {"to": "Rh", "length_Å": [2.668, 2.673], "ICOHP_eV": [-1.27, -1.21], "ICOBI": [0.255, 0.235]}}], "broken_back_bonds_in_the_cell": 0, "the_cell's_net_and_summed_absolute_moments_μB": {"before": [8.81, 10.3], "after": [4.21, 6.3], "note": "5.2 of that last sum lies on the held atoms at the slab's back, and not in the modified layer."}}, "levels_eV": {"work_function_before_and_after": {"r²SCAN+rVV10": [5.24, 5.15], "RPBE": [4.99, 4.88], "rev-vdW-DF2": [5.44, 5.22]}, "its_change": {"r²SCAN+rVV10": -0.09, "RPBE": -0.11, "rev-vdW-DF2": -0.23}}, "other_structures": {"others_that_r²SCAN+rVV10_relaxed_to_within_0.01_to_0.2_eV_a_cell": 2, "some_with_other_sites_or_bonds (which needn't be the next lowest)": [{"r²SCAN+rVV10_energy_above_this_one_eV_a_cell": 0.86, "added_atoms": "3 Cl bonded to 3 Rh. Broken bonds of the surface's own: 24. New ones: 24."}]}, "structure": {"about": "Relaxed in r²SCAN+rVV10, in Cartesian Å, and without its 36 deepest atoms.", "cell": [[9.279, 0.0, 0.0], [-4.639, 8.036, 0.0], [0.0, 0.0, 28.0]], "added": ["Cl 2.32 1.34 12.58", "Cl 2.32 6.70 12.58", "Cl 6.96 4.01 12.58"], "others": ["Rh 1.53 5.34 10.73", "Rh 3.89 1.34 10.73", "Rh -3.11 5.38 10.73", "Rh -0.75 4.02 10.73", "Rh 6.17 2.66 10.73", "Rh -3.11 8.01 10.73", "Rh 1.53 2.70 10.73", "Rh 6.17 0.02 10.73", "Rh 3.89 6.70 10.73", "Rh -0.77 6.70 10.66", "Rh 3.87 4.02 10.66", "Rh -0.77 1.34 10.66", "Rh 5.41 1.34 8.62", "Rh 0.77 4.02 8.62", "Rh 5.41 6.69 8.62", "Rh 3.09 2.68 8.53", "Rh 7.73 0.00 8.53", "Rh -1.55 5.36 8.53", "Rh 0.77 6.70 8.53", "Rh 3.09 5.36 8.53", "Rh 5.41 4.02 8.53", "Rh 0.77 1.34 8.53", "Rh 7.73 2.68 8.53", "Rh -1.55 8.03 8.53"]}, "notes_on_the_results": {"doubts": ["It's magnetic in r²SCAN+rVV10 (6.3 μB over all atoms) but hardly or not at all in RPBE, so that may be r²SCAN's known excess of magnetism.", "Of the starting surface: It's magnetic in r²SCAN+rVV10 (10.3 μB over all atoms) but hardly or not at all in RPBE, so that may be r²SCAN's known excess of magnetism."]}, "run_times": ["r²SCAN+rVV10 relaxation of the starting surface in our DFT code, with other functionals' single points (60 atoms): 2,460 s on 16 vCPUs (AMD EPYC).", "r²SCAN+rVV10 relaxations of a gas in our DFT code, with other functionals' single points, 6 runs (1 to 4 atoms): 29 to 3,196 s each on 8 vCPUs (AMD EPYC, AMD EPYC 9755).", "relaxations with the treatment undone, on the learned potential PET-MAD-S (1.6): 57 s on 32 vCPUs (Intel Xeon).", "r²SCAN+rVV10 relaxations of the surfaces that products leave behind, in our DFT code, with other functionals' single points, 2 runs (59 atoms): 1,596 to 9,200 s each on 32 vCPUs (AMD EPYC, Intel Xeon).", "basin hopping on the learned potentials PET-MAD-XS and PET-MAD-S (1.6), 2 runs (63 atoms): 615 to 777 s each on 16 vCPUs (AMD EPYC).", "r²SCAN+rVV10 relaxations of a coverage's candidates in our DFT code, with other functionals' single points (63 atoms): 22,930 s on 32 vCPUs (Intel Xeon).", "relaxations with a learned potential, and not DFT, 2 runs (63 atoms): 1 s each on one shared H100."]}